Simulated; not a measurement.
{"compound": "Ca2(iPr-guan)4", "formula": "C36H80Ca2N12", "g_per_mol": 761.3, "ligands_with_charges_guessed_from_their_bond_lengths": {"iPr-guan": "CC(C)N=C(N(C)C)[N-]C(C)C, bound 2 by 2 N, 1 by 1 C and 2 N to 2 metal atoms, 1 by 2 N to 2 metal atoms in the start"}, "crystal": "This packing is hypothetical. The start is the measured structure of Sr2(iPr-guan)4 (at 150 K, Cameron et al., 2008, doi:10.1021/om701118j; COD 4070911), with its Sr replaced by Ca. A real crystal of the compound, if there is one, may pack or join in another way, which would probably make it less volatile. As it's used here, it's in P-1 and is made of molecules, with 2 C36H80Ca2N12 in a primitive cell.", "method": "Plane-wave PAW DFT in VASP 6.6.1, at 520 eV, without spin–orbit coupling. rev-vdW-DF2 relaxed the crystal, with its cell and in its starting symmetry unless a mode at Γ proved clearly unstable, and the free molecule. r²SCAN-D4, r²SCAN+rVV10 and, in all but the dearest crystals, PBE0-D4 are single points on those structures. The compound is taken to stay this crystal and to evaporate whole: melting, other crystal forms, the loss of a ligand and decomposition weren't calculated, so a value doesn't show that it can be sublimed. Each molecule is in a cube that keeps it over 9 Å from its images, with a dipole correction. The crystal's k-mesh is 2×2×1 for its energies, in a primitive cell of 9.8×11.5×21.3 Å, and repeats over at least 10.5 Å for its relaxation. PBE0's exact exchange is cut off at 7 Å in both phases. No other size of molecule was tried in the vapour. Its vibrations weren't calculated, so it has no vapour pressure, and the crystal's stability is untested.", "known_errors": ["In a check against measurements, rev-vdW-DF2 met our marks for enthalpies and temperatures, but missed our mark for changes between like compounds. They're mostly halides, carbonyls, cyclopentadienyls and β-diketonates, with no amide or alkoxide. Some vibrations, single points and gases' shapes were redone after its first scores.", "On 69 measured crystals the enthalpy's mean error was 13% in rev-vdW-DF2, 13% in r²SCAN-D4, 19% in r²SCAN+rVV10 and 11% in PBE0-D4, with biases of +8%, +3%, +17% and +3%. Part of that is the measurements', as two of one compound differ by 13% on average, in the 39 that have several. In rev-vdW-DF2 the change between 92 like pairs was off by 14 kJ/mol (81% of its mean size), with the right sign in 40 of the 53 changes of 10 kJ/mol or more.", "On 29, the kelvins at which a measured pressure is reached were off by 8%, 12%, 8% and 12%, in that order of methods, and the pressures by a mean 1.0, 1.6, 1.0 and 1.7 powers of ten. For the 16 metal-organics, hypothetical packings included, log10 of the calculated pressure over the measured one averaged +1.2, +1.9, +0.1 and +2.4, and 9 M(acac)3's entropies of sublimation were 12 to 20% too high, which r²SCAN+rVV10's high enthalpies offset.", "Hypothetical packings were off by 24% in 25 enthalpies and 15% in 6 temperatures, in rev-vdW-DF2. The worst temperature, ZrBr4's, was off by -44%.", "A second DFT program, our DFT code, repeated 44 early crystals' static energies on the same structures. It differed by a mean 1.5% in r²SCAN+rVV10, but was always lower in rev-vdW-DF2: by 4 to 7% for compounds with carbon, and by up to 18% for halides.", "In small crystals, 680 eV (six tested) or finer grids (five) moved the static energies by 0.6% at most. Another 3 Å on the least vacuum and the mesh's least repeat (eleven) moved them by up to 0.3%, or 2% in SbI3. A larger cell for the vibrations moved six crystals' entropies by up to 1.6%, and their lowest optical modes by up to 7%, but in 39 whose first cell had forces of over 0.04 eV/Å it moved the entropy by up to 6%, and in 17 of those a low mode by 10 to 58%. ", "For a random 30 early molecules of over 35 atoms, a longer search of the gas's shapes, from another seed, gained at most 0.6 kJ/mol (0.3% of the static energy). "], "spin": {"net_unpaired_electrons": "0", "about": "No other spin of the crystal's own molecule was calculated. The monomer's spin was chosen separately."}, "sublimation": [{"change": "Ca2(iPr-guan)4, crystal → Ca2(iPr-guan)4, gas", "static_energy_kJ_per_mol": {"rev-vdW-DF2": 191.9, "r²SCAN-D4": 161.5, "r²SCAN+rVV10": 195.6, "PBE0-D4": 150.4, "range": "45.2 kJ/mol, 26% of their mean size"}, "enthalpy_at_298_K_kJ_per_mol_guessed_as_2RT_less": {"rev-vdW-DF2": 186.9, "r²SCAN-D4": 156.6, "r²SCAN+rVV10": 190.7, "PBE0-D4": 145.5, "range": "45.2 kJ/mol, 27% of their mean size"}}, {"change": "1/2 Ca2(iPr-guan)4, crystal → CaC18H40N6 (the monomer), gas", "static_energy_kJ_per_mol": {"rev-vdW-DF2": 186.3, "r²SCAN-D4": 175.8, "r²SCAN+rVV10": 197.7, "PBE0-D4": 166.1, "range": "31.6 kJ/mol, 17% of their mean size"}, "enthalpy_at_298_K_kJ_per_mol_guessed_as_2RT_less": {"rev-vdW-DF2": 181.3, "r²SCAN-D4": 170.9, "r²SCAN+rVV10": 192.7, "PBE0-D4": 161.1, "range": "31.6 kJ/mol, 18% of their mean size"}}], "parts_of_the_first_static_energy_kJ_per_mol": {"parting_the_rigid_molecules_in_rev-vdW-DF2": 210.8, "their_relaxing_in_the_gas_in_rev-vdW-DF2": -18.9, "the_D4_term_of_r²SCAN-D4": 127.3, "the_D4_term_of_PBE0-D4": 189.7}, "in_rev-vdW-DF2": {"mean_bonds_Å": {"relaxed_crystal": {"Ca–N": 2.509, "Ca–C": 2.998, "Ca to Ca (bridged, and perhaps no bond)": 3.376}, "gas": {"Ca–N": 2.499, "Ca–C": 2.952, "Ca to Ca (bridged, and perhaps no bond)": 3.374}}, "crystal": {"density_g_per_cm3": 1.136, "short_contacts_between_molecules_Å": {"H···H": 2.07, "C···C": 3.25, "C···H": 2.72}, "space_group": "P-1", "hall_symbol": "-P 1", "cell_Å_and_degrees": [9.815, 11.494, 21.279, 88.681, 85.737, 68.401], "fractional_sites": "Ca 0.2396 0.3897 0.3034; Ca 0.0895 0.6421 0.2120; N 0.3532 0.0578 0.4104; N 0.9019 0.9447 0.0929; N 0.2971 0.3169 0.0923; N 0.0047 0.7205 0.3967; N 0.1992 0.2003 0.3369; N 0.3828 0.2479 0.3779; N 0.8862 0.8223 0.1849; N 0.1141 0.8101 0.1432; N 0.0947 0.4794 0.1448; N 0.3125 0.3964 0.1935; N 0.0002 0.5782 0.3159; N 0.2124 0.6111 0.3250; C 0.2491 0.0113 0.4429; C 0.5045 0.9725 0.4061; C 0.7940 0.9269 0.0556; C 0.9143 0.0659 0.0893; C 0.2715 0.3564 0.0278; C 0.3869 0.1862 0.0997; C 0.0755 0.7223 0.4539; C 0.8553 0.8091 0.3962; C 0.1876 0.0968 0.2394; C 0.9950 0.1242 0.3283; C 0.6054 0.2635 0.4168; C 0.3575 0.3606 0.4765; C 0.7298 0.0141 0.2429; C 0.6473 0.8326 0.2330; C 0.3511 0.8230 0.1056; C 0.2332 0.7053 0.0430; C 0.9741 0.3336 0.1132; C 0.8364 0.5641 0.1235; C 0.5407 0.3618 0.2438; C 0.5187 0.4391 0.1328; C 0.9265 0.4685 0.4068; C 0.8179 0.4856 0.3021; C 0.4214 0.6388 0.3739; C 0.3300 0.7459 0.2733; C 0.1570 0.1026 0.3112; C 0.4570 0.2515 0.4343; C 0.7348 0.9057 0.2008; C 0.2061 0.8170 0.0869; C 0.9859 0.4626 0.1058; C 0.4738 0.3574 0.1816; C 0.8777 0.5509 0.3486; C 0.2856 0.6988 0.3365; C 0.3104 0.1693 0.3747; C 0.9677 0.8591 0.1413; C 0.2327 0.3974 0.1435; C 0.0719 0.6376 0.3470; H 0.1391 0.0850 0.4455; H 0.2807 0.9840 0.4916; H 0.2429 0.9278 0.4199; H 0.5165 0.8844 0.3818; H 0.5477 0.9465 0.4532; H 0.5725 0.0160 0.3789; H 0.8266 0.9274 0.0046; H 0.6832 0.0011 0.0636; H 0.7846 0.8363 0.0668; H 0.9974 0.0687 0.1205; H 0.8082 0.1416 0.1045; H 0.9458 0.0885 0.0408; H 0.2276 0.4589 0.0251; H 0.1951 0.3204 0.0064; H 0.3772 0.3213 0.9989; H 0.3883 0.1605 0.1496; H 0.5013 0.1644 0.0798; H 0.3412 0.1266 0.0747; H 0.1805 0.6433 0.4543; H 0.0046 0.7132 0.4952; H 0.0951 0.8104 0.4596; H 0.8144 0.8108 0.3495; H 0.8527 0.9041 0.4064; H 0.7806 0.7877 0.4322; H 0.1307 0.1893 0.2186; H 0.1504 0.0281 0.2179; H 0.3065 0.0696 0.2270; H 0.9684 0.1336 0.3796; H 0.9681 0.0459 0.3113; H 0.9228 0.2107 0.3064; H 0.6772 0.1848 0.3867; H 0.6626 0.2654 0.4593; H 0.5903 0.3507 0.3905; H 0.3331 0.4493 0.4505; H 0.4084 0.3677 0.5200; H 0.2522 0.3494 0.4897; H 0.7845 0.9778 0.2865; H 0.6154 0.0763 0.2561; H 0.7872 0.0707 0.2188; H 0.6346 0.7647 0.2005; H 0.5368 0.8971 0.2497; H 0.7027 0.7804 0.2739; H 0.3308 0.9037 0.1368; H 0.4189 0.8324 0.0634; H 0.4154 0.7379 0.1308; H 0.2876 0.6169 0.0679; H 0.3035 0.7079 0.0004; H 0.1279 0.7051 0.0282; H 0.8910 0.3265 0.0830; H 0.9397 0.3200 0.1625; H 0.0788 0.2568 0.1004; H 0.7999 0.5515 0.1725; H 0.7527 0.5593 0.0930; H 0.8422 0.6579 0.1201; H 0.4943 0.4572 0.2639; H 0.6606 0.3361 0.2362; H 0.5233 0.2957 0.2791; H 0.4764 0.4354 0.0867; H 0.6393 0.4076 0.1262; H 0.4763 0.5375 0.1488; H 0.0097 0.3761 0.3927; H 0.8320 0.4521 0.4312; H 0.9722 0.5128 0.4407; H 0.7596 0.5509 0.2658; H 0.7412 0.4470 0.3266; H 0.9085 0.4076 0.2783; H 0.3945 0.6096 0.4213; H 0.4778 0.7047 0.3792; H 0.4998 0.5554 0.3490; H 0.4076 0.6672 0.2446; H 0.3853 0.8116 0.2807; H 0.2350 0.7953 0.2455; H 0.2245 0.0099 0.3294; H 0.4775 0.1649 0.4622; H 0.6779 0.9487 0.1582; H 0.1512 0.9025 0.0597; H 0.0121 0.4756 0.0551; H 0.5247 0.2594 0.1647; H 0.7859 0.6376 0.3645; H 0.2080 0.7816 0.3627"}, "gas": {"Ca2(iPr-guan)4": {"search": "The learned potential OrbMol-v2 relaxed 40 shaken starts, with any groups turned, and no other isomer tried. DFT relaxed the shape that it has in the crystal's start, and the potential's lowest. The second ended lower, by 2.5 kJ/mol.", "ligand_atoms_at_bonding_distance": "Ca has 5 N; Ca has 6 N", "dipole_D": 1.81, "structure_Å": "Ca 0.968 -1.186 0.875; Ca -0.817 1.014 -0.956; N 2.912 -3.606 3.733; N -2.396 3.718 -3.807; N -3.580 -1.186 1.494; N 3.278 1.406 -1.200; N 1.361 -1.859 3.147; N 2.580 -2.859 1.484; N -0.963 3.161 -1.969; N -2.297 1.514 -2.843; N -2.372 0.773 0.803; N -1.417 -1.301 0.474; N 1.400 1.231 0.333; N 1.493 -0.204 -1.414; C 3.335 -3.119 5.025; C 3.027 -5.034 3.533; C -2.520 3.403 -5.209; C -2.914 4.999 -3.391; C -4.938 -0.734 1.284; C -3.445 -2.233 2.485; C 4.384 0.625 -1.727; C 3.633 2.793 -0.961; C -0.205 -3.427 4.281; C -0.452 -0.918 4.451; C 3.620 -4.420 -0.091; C 4.777 -2.281 0.585; C 1.064 3.828 -3.186; C 0.431 4.847 -0.929; C -3.500 -0.032 -4.331; C -4.570 0.850 -2.224; C -2.969 1.555 3.094; C -2.827 3.134 1.133; C -0.457 -3.433 -0.276; C -2.522 -2.534 -1.386; C 3.218 1.138 2.046; C 0.987 2.212 2.510; C 2.281 -1.904 -3.042; C 0.503 -0.255 -3.660; C 0.534 -2.080 4.335; C 3.853 -3.415 1.042; C -0.076 4.280 -2.257; C -3.607 1.162 -3.377; C -3.179 1.715 1.582; C -1.747 -2.637 -0.069; C 2.051 1.940 1.449; C 1.774 -0.473 -2.833; C 2.282 -2.772 2.788; C -1.887 2.786 -2.869; C -2.460 -0.545 0.938; C 2.085 0.825 -0.763; H 3.309 -2.022 5.032; H 4.375 -3.442 5.223; H 2.706 -3.497 5.858; H 2.488 -5.580 4.334; H 4.079 -5.381 3.545; H 2.579 -5.310 2.570; H -1.981 4.156 -5.820; H -3.573 3.386 -5.559; H -2.076 2.419 -5.406; H -2.812 5.102 -2.302; H -3.991 5.087 -3.647; H -2.388 5.847 -3.876; H -4.993 -0.084 0.404; H -5.357 -0.194 2.159; H -5.582 -1.613 1.098; H -2.386 -2.457 2.650; H -3.967 -3.161 2.180; H -3.879 -1.907 3.452; H 4.119 -0.432 -1.792; H 5.261 0.717 -1.057; H 4.685 0.980 -2.729; H 2.740 3.399 -0.791; H 4.134 3.184 -1.863; H 4.330 2.912 -0.108; H -0.754 -3.523 3.329; H -0.927 -3.521 5.109; H 0.496 -4.272 4.343; H 0.084 0.028 4.622; H -1.155 -1.070 5.286; H -1.036 -0.810 3.522; H 2.991 -5.258 0.248; H 4.572 -4.830 -0.467; H 3.098 -3.932 -0.930; H 4.286 -1.705 -0.214; H 5.736 -2.665 0.198; H 4.987 -1.593 1.419; H 1.595 2.962 -2.759; H 1.794 4.637 -3.365; H 0.649 3.518 -4.159; H -0.403 5.288 -0.361; H 1.199 5.623 -1.080; H 0.853 4.041 -0.307; H -4.487 -0.309 -4.738; H -3.091 -0.908 -3.803; H -2.829 0.195 -5.174; H -4.174 0.019 -1.621; H -5.569 0.567 -2.597; H -4.677 1.726 -1.564; H -3.572 2.293 3.647; H -1.910 1.712 3.349; H -3.256 0.550 3.439; H -1.771 3.364 1.353; H -3.454 3.875 1.655; H -2.968 3.252 0.048; H 0.221 -2.912 -0.978; H -0.669 -4.417 -0.721; H 0.083 -3.624 0.669; H -1.927 -1.987 -2.138; H -3.470 -1.994 -1.243; H -2.755 -3.532 -1.794; H 2.856 0.196 2.500; H 3.714 1.714 2.844; H 3.974 0.892 1.284; H 0.183 2.841 2.100; H 1.423 2.725 3.381; H 0.536 1.269 2.858; H 2.514 -2.085 -4.103; H 1.508 -2.629 -2.739; H 3.184 -2.118 -2.451; H 0.681 -0.483 -4.724; H 0.143 0.785 -3.601; H -0.308 -0.917 -3.312; H 1.134 -2.076 5.267; H 4.372 -3.935 1.868; H -0.597 5.102 -2.783; H -4.047 2.011 -3.935; H -4.259 1.586 1.379; H -2.370 -3.224 0.631; H 2.441 2.925 1.136; H 2.530 0.234 -3.220"}, "CaC18H40N6 (the monomer)": {"search": "The learned potential OrbMol-v2 relaxed 48 shaken starts, with its groups turned and its ligands swung about the metal. DFT relaxed the shape that it has in the crystal's start, and the potential's lowest. The second ended lower, by 2.8 kJ/mol. A longer search with the potential, from another seed, then proposed a form. DFT relaxed that, which gained under 0.3 kJ/mol, if anything.", "net_unpaired_electrons": 0, "ligand_atoms_at_bonding_distance": "Ca has 4 N", "dipole_D": 0.19, "structure_Å": "Ca 0.186 0.107 -0.124; N 2.636 -2.448 2.031; N -2.716 2.437 -1.947; N 1.898 -1.501 -0.035; N 0.911 -0.775 1.906; N -1.930 0.352 -1.085; N -0.537 2.172 -0.958; C 3.136 -2.119 3.347; C 2.892 -3.800 1.582; C -2.394 3.519 -2.849; C -4.113 2.316 -1.584; C 3.776 -0.426 -1.167; C 2.893 -2.649 -1.959; C -0.805 -0.061 3.444; C -0.442 -2.520 3.051; C -3.688 -1.353 -1.070; C -1.914 -1.325 -2.859; C -1.368 3.943 0.580; C 1.058 3.741 -0.054; C 3.148 -1.762 -0.738; C 0.234 -1.145 3.146; C -2.789 -0.465 -1.933; C -0.384 3.562 -0.535; C 1.814 -1.576 1.306; C -1.727 1.660 -1.330; H 2.607 -2.658 4.160; H 3.042 -1.039 3.518; H 4.206 -2.388 3.410; H 2.534 -4.527 2.339; H 3.969 -3.994 1.416; H 2.352 -3.985 0.646; H -1.357 3.417 -3.193; H -2.522 4.520 -2.388; H -3.058 3.471 -3.731; H -4.223 1.565 -0.793; H -4.748 2.026 -2.443; H -4.491 3.284 -1.200; H 3.966 0.212 -0.289; H 3.095 0.116 -1.847; H 4.730 -0.577 -1.698; H 3.819 -2.829 -2.527; H 2.167 -2.162 -2.632; H 2.470 -3.621 -1.663; H -0.324 0.927 3.510; H -1.329 -0.258 4.392; H -1.562 -0.023 2.640; H -1.173 -2.525 2.224; H -0.977 -2.764 3.983; H 0.292 -3.317 2.859; H -4.338 -0.748 -0.420; H -3.070 -1.993 -0.419; H -4.324 -2.005 -1.690; H -1.275 -0.687 -3.490; H -2.525 -1.961 -3.521; H -1.260 -1.987 -2.264; H -2.412 3.850 0.244; H -1.207 4.981 0.914; H -1.231 3.276 1.449; H 1.252 3.100 0.825; H 1.257 4.784 0.240; H 1.768 3.461 -0.847; H 3.883 -2.267 -0.082; H 0.927 -1.171 4.011; H -3.429 0.162 -2.583; H -0.532 4.275 -1.372"}}}, "run_times": ["r²SCAN single point on a molecule, to choose its spin, in VASP (130 atoms): 202 s on 32 vCPUs (AMD EPYC).", "rev-vdW-DF2 relaxation of a crystal and its cell in VASP (260 atoms): 4,432 s on 32 vCPUs (AMD EPYC).", "single points on a crystal, up to r²SCAN+rVV10, in VASP (260 atoms): 1,598 s on 32 vCPUs (AMD EPYC).", "single points on a crystal, up to PBE0, in VASP (260 atoms): 14,494 s on 32 vCPUs (AMD EPYC).", "rev-vdW-DF2 single point on a molecule in its crystal's shape, in VASP (130 atoms): 432 s on 32 vCPUs (AMD EPYC).", "a search of a molecule's shapes, with the learned potential OrbMol-v2, 4 runs (65 to 130 atoms): 180 to 1,084 s each on 8 vCPUs (AMD EPYC, Intel Xeon).", "rev-vdW-DF2 relaxation of a molecule in VASP, 2 runs (130 atoms): 2,874 to 6,186 s each on 32 vCPUs (AMD EPYC).", "single points on a molecule, up to r²SCAN+rVV10, in VASP (130 atoms): 1,374 s on 32 vCPUs (Intel Xeon).", "single points on a molecule, up to PBE0, in VASP (130 atoms): 5,590 s on 32 vCPUs (AMD EPYC).", "r²SCAN single point on a molecule, to choose its spin, in VASP (65 atoms): 97 s on 16 vCPUs (AMD EPYC).", "rev-vdW-DF2 relaxation of a molecule in VASP, 3 runs (65 atoms): 1,602 to 4,416 s each on 16 vCPUs (AMD EPYC).", "single points on a molecule, up to r²SCAN+rVV10, in VASP (65 atoms): 804 s on 16 vCPUs (AMD EPYC).", "single points on a molecule, up to PBE0, in VASP (65 atoms): 1,079 s on 16 vCPUs (AMD EPYC)."]}